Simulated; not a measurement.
{"formula": "Ti6TaIn5", "space_group": "Cmmm", "property": "magnetic ground state among collinear orders", "method": {"name": "r²SCAN", "program": "dft", "known_error": "On metals with no moment on V to Ni or in an f shell in our tests, it told rightly whether a magnet has a net moment or is an antiferromagnet in 4 of 7, gave moments to 7 of 18 that have no magnetic order, and made weak magnets' moments several times too large. Its competing phases and elements may have used any of our builds. Put on one zero, their energies agreed within 0.13 meV per atom in nine of ten, but about one magnetic run in fifty ended in another state."}, "notes": ["The moments are spins alone, and a site's is that within a sphere whose radius is about 0.4 of its atom's shortest bond.", "A label such as Ti1 counts that element's sites, in the structure's order.", "The values with spin–orbit coupling rest on a further run, with no atom moved and the spins started along c. All the others leave it out.", "r²SCAN can give a metal moments that are too large, or that the real one lacks, and can choose the wrong order."], "caution": "Some of these results are doubtful; see the notes after them.", "values": {"magnetic_order": "antiferromagnetic", "kind_of_order_is_decided_in_this_method": false, "net_moment_μB_per_formula_unit": 0.0, "site_moments_μB": {"Ti1": [0.59, -0.59], "Ti2": [0.68, -0.68], "Ta": [0.33, -0.33], "In2": [0.03, -0.03]}, "with_spin_orbit": {"sizes_of_spin_moments_μB": {"Ti": 0.65, "Ta": 0.32}}, "without_it_on_the_same_k_points": {"sizes_of_spin_moments_μB": {"Ti": 0.65, "Ta": 0.32}}, "list_of_orders": [{"order": "the ground state's order (spins opposed in all of the Ta–Ti1 pairs at 2.90 Å, none of the Ti1–Ti2 pairs at 2.98 Å, none of the Ti2–Ti2 pairs at 3.08 Å, none of the Ti1–Ti1 pairs at 4.00 Å and all of the Ti2–Ti2 pairs at 4.34 Å)", "energy_meV_per_magnetic_atom": -6.7}, {"order": "spins opposed in half of the Ti1–Ti2 pairs at 2.98 Å, none of the Ti2–Ti2 pairs at 3.08 Å, none of the Ti1–Ti1 pairs at 4.00 Å and all of the Ti2–Ti2 pairs at 4.34 Å (0.1 μB on Ta)", "energy_meV_per_magnetic_atom": -2.2}, {"order": "spins opposed in all of the Ta–Ti1 pairs at 2.90 Å, none of the Ti1–Ti2 pairs at 2.98 Å, all of the Ti2–Ti2 pairs at 3.08 Å, none of the Ti1–Ti1 pairs at 4.00 Å and none of the Ti2–Ti2 pairs at 4.34 Å", "energy_meV_per_magnetic_atom": -1.2}, {"order": "Ta opposed to Ti (spins opposed in all of the Ta–Ti1 pairs at 2.90 Å, none of the Ti1–Ti2 pairs at 2.98 Å, none of the Ti2–Ti2 pairs at 3.08 Å, none of the Ti1–Ti1 pairs at 4.00 Å and none of the Ti2–Ti2 pairs at 4.34 Å)", "energy_meV_per_magnetic_atom": 0}]}, "structure": {"cell": {"a": 4.181, "b": 12.946, "c": 8.429}, "sites": [["Ti", "4k", 0, 0, 0.2387], ["Ti", "8n", 0, 0.3373, 0.2414], ["Ta", "2b", 0.5, 0, 0], ["In", "2c", 0.5, 0, 0.5], ["In", "4i", 0, 0.1625, 0], ["In", "4j", 0, 0.1674, 0.5]], "relaxed_in": "r²SCAN", "starting_structure": "a calculated one from the Alexandria database"}, "ground_state": {"method": "r²SCAN", "program": "dft", "energy_above_hull_meV_per_atom": 41}, "notes_on_the_results": {"notes": ["By their coarse meshes of k-points, the list's energies can be several meV off.", "The magnetic order is undecided, since the lowest states are too close to rank with confidence. One of them has a net moment of 0.9 μB per formula unit, and the values are for another. Spins are parallel out to 4.21 Å, and opposed in all of the Ti2–Ti2 pairs at 4.36 Å and in none of the Ti1–Ti2 pairs at 4.37 Å. The spins form (001) layers 4.0 to 4.4 Å apart, two up and two down.", "This is the lowest state found from 40 collinear starts. The list's distances and energies, per Ti, are from rougher runs with fewer k-points, on the structure relaxed from parallel spins. With the two compared states relaxed and with the full k-points, this state lies 8.2 meV per Ti below the state that parallel spins led to. Some spins of a parallel start turned over by themselves, so there is no relaxed parallel state to compare with. The list leaves out further states, from −1.2 up."]}}